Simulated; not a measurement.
{"formula": "SrRh4Si3", "space_group": "P4/mmm", "property": "phonon spectrum", "method": {"name": "harmonic phonons by finite displacements in r²SCAN", "program": "The DFT code for the forces and phonopy 4.13 for the interpolation, with our own scripts for the force constants and sums", "known_error": "In our tests on crystals that r²SCAN makes metals without moments, the entropy at 298 K was typically 2% from the measured one and at worst 13% too low (13 crystals), the highest optical frequency at Γ, without any longitudinal shift, typically 4% and at worst 14% (14), and the zone's boundary wasn't tested."}, "notes": ["The force constants are from frozen waves at 8 distinct wavevectors, on a superlattice that is at least 11 Å across.", "The electrons are smeared by 0.15 eV, which weakens any anomaly that comes from the Fermi surface.", "The sums over the modes are given whether or not the crystal survives to each temperature, and leave out anharmonicity, thermal expansion and the electrons' part.", "The k-points can move a metal's low modes far: in our tests a denser mesh raised one by half in one metal, and made a large imaginary one real in another.", "An instability that the Fermi surface causes between the calculated wavevectors could be missed, as could a weak one to a uniform strain.", "The Debye temperature is that of a Debye spectrum with the same mean frequency, and can lie far from the usual one, which rests on the sound waves.", "The dispersion's lines are in the reciprocal axes of the conventional cell, and run from Γ up to the wave that doubles the primitive cell. A point with * is interpolated, which is least sure for the lowest branches, and can make a real mode imaginary."], "structure": {"cell": {"a": 4.05, "c": 8.101}, "sites": [["Sr", "1a", 0, 0, 0], ["Rh", "4i", 0, 0.5, 0.327], ["Si", "1b", 0, 0, 0.5], ["Si", "2h", 0.5, 0.5, 0.1839]], "relaxed_in": "r²SCAN", "starting_structure": "a calculated one from the Alexandria database"}, "values": {"has_imaginary_modes": false, "highest_frequency_cm-1": 408, "optical_frequencies_at_gamma_cm-1": [92, 92, 131, 131, 149, 150, 168, 190, 190, 208, 208, 210, 323, 340, 340, 341, 364, 373, 373, 376, 376], "frequencies_at_zone_boundary_cm-1": {"Z": [51, 51, 58, 61, 61, 125, 137, 137, 151, 186, 194, 194, 202, 202, 212, 305, 339, 339, 350, 358, 369, 369, 377, 377], "R": [74, 96, 127, 129, 137, 143, 143, 150, 155, 167, 174, 184, 192, 203, 205, 316, 321, 327, 331, 344, 366, 375, 375, 397], "X": [94, 102, 109, 122, 125, 143, 149, 151, 162, 170, 173, 180, 192, 197, 205, 308, 321, 331, 338, 342, 369, 373, 384, 390], "A": [120, 122, 122, 132, 133, 141, 141, 157, 161, 165, 166, 171, 171, 172, 225, 323, 325, 337, 337, 343, 380, 380, 408, 408], "M": [122, 123, 130, 132, 132, 136, 136, 149, 165, 166, 166, 166, 172, 174, 223, 323, 323, 335, 335, 342, 388, 388, 401, 401]}, "dispersion_cm-1": {"(ζ, 0, 0)": {"ζ = 0": [0, 0, 0, 92, 92, 131, 131, 149, 150, 168, 190, 190, 208, 208, 210, 323, 340, 340, 341, 364, 373, 373, 376, 376], "ζ = 1/8*": [27, 38, 58, 99, 101, 127, 132, 147, 148, 171, 187, 192, 205, 208, 209, 319, 338, 339, 342, 356, 372, 375, 376, 381], "ζ = 1/4*": [56, 74, 105, 114, 116, 122, 135, 141, 150, 176, 178, 190, 197, 204, 211, 313, 332, 335, 342, 345, 371, 375, 379, 387], "ζ = 3/8*": [83, 101, 105, 116, 131, 137, 138, 150, 162, 163, 181, 184, 187, 197, 211, 310, 324, 332, 339, 342, 369, 374, 383, 390], "ζ = 1/2": [94, 102, 109, 122, 125, 143, 149, 151, 162, 170, 173, 180, 192, 197, 205, 308, 321, 331, 338, 342, 369, 373, 384, 390]}, "(ζ, ζ, 0)": {"ζ = 0": [0, 0, 0, 92, 92, 131, 131, 149, 150, 168, 190, 190, 208, 208, 210, 323, 340, 340, 341, 364, 373, 373, 376, 376], "ζ = 1/8*": [39, 42, 86, 98, 112, 124, 133, 146, 148, 172, 189, 192, 204, 205, 207, 316, 336, 337, 343, 351, 373, 376, 376, 384], "ζ = 1/4": [80, 85, 112, 113, 123, 137, 139, 147, 161, 169, 183, 192, 192, 200, 201, 313, 325, 335, 341, 341, 377, 379, 384, 390], "ζ = 3/8*": [114, 119, 119, 124, 127, 132, 139, 153, 166, 169, 171, 173, 179, 186, 217, 318, 322, 336, 338, 340, 385, 390, 392, 395], "ζ = 1/2": [122, 123, 130, 132, 132, 136, 136, 149, 165, 166, 166, 166, 172, 174, 223, 323, 323, 335, 335, 342, 388, 388, 401, 401]}, "(0, 0, ζ)": {"ζ = 0": [0, 0, 0, 92, 92, 131, 131, 149, 150, 168, 190, 190, 208, 208, 210, 323, 340, 340, 341, 364, 373, 373, 376, 376], "ζ = 1/8*": [14, 14, 20, 89, 89, 132, 132, 144, 150, 172, 191, 191, 207, 207, 210, 320, 340, 340, 343, 363, 372, 372, 376, 376], "ζ = 1/4*": [28, 28, 39, 81, 81, 134, 134, 136, 150, 178, 192, 192, 206, 206, 211, 314, 340, 340, 346, 361, 371, 371, 377, 377], "ζ = 3/8*": [41, 41, 52, 70, 70, 128, 136, 136, 151, 184, 193, 193, 203, 203, 211, 308, 339, 339, 349, 359, 370, 370, 377, 377], "ζ = 1/2": [51, 51, 58, 61, 61, 125, 137, 137, 151, 186, 194, 194, 202, 202, 212, 305, 339, 339, 350, 358, 369, 369, 377, 377]}}, "density_of_states": {"bin_width_cm-1": 25, "percent_of_modes": [0, 1, 2, 4, 10, 15, 11, 14, 6, 0, 0, 0, 7, 14, 4, 12, 1]}, "mean_frequency_cm-1": 225, "mean_frequency_by_element_cm-1": {"Sr": 134, "Rh": 176, "Si": 321}, "debye_temperature_of_the_mean_frequency_K": 432, "widest_gap_cm-1": 80, "branch_groups": [{"branches": 15, "range_cm-1": [0, 225], "kinetic_energy_percent": {"Rh": 71, "Sr": 20}}, {"branches": 9, "range_cm-1": [305, 408], "kinetic_energy_percent": {"Si": 84, "Rh": 16}}], "zero_point_energy_meV_per_atom": 41.9, "vibrational_free_energy_meV_per_atom": {"50 K": 42, "100 K": 39, "200 K": 25, "298 K": 1, "600 K": -112, "1000 K": -322}, "vibrational_entropy_J_per_K_mol_atoms": {"50 K": 1.9, "100 K": 7.7, "200 K": 18.9, "298 K": 27.4, "600 K": 43.8, "1000 K": 56.3}, "isochoric_heat_capacity_J_per_K_mol_atoms": {"50 K": 4.7, "100 K": 12.3, "200 K": 19.7, "298 K": 22.3, "600 K": 24.2, "1000 K": 24.7}, "isochoric_specific_heat_at_298_K_J_per_g_K": 0.305, "mean_on_site_force_constant_N_per_m": {"Sr": 98, "Rh": 221, "Si": 183}, "rms_displacement_along_one_axis_at_298_K_Å": {"Sr": 0.079, "Rh": 0.067, "Si": 0.076}, "rms_displacement_along_one_axis_at_0_K_Å": {"Sr": 0.039, "Rh": 0.034, "Si": 0.047}, "rms_displacement_by_axis_at_298_K_Å": {"Sr": {"c": 0.079, "perpendicular to c": 0.078}, "Rh": {"c": 0.076, "perpendicular to c": 0.062}, "Si": {"c": 0.089, "perpendicular to c": 0.069}}}, "ground_state": {"method": "r²SCAN", "program": "dft", "energy_above_hull_meV_per_atom": 28, "magnetic_order": "none"}, "notes_on_the_results": {"notes": ["The zone's boundary is listed only where a wave doubles the cell. The softest mode there has 64% of its kinetic energy on Rh, 23% on Sr and 13% on Si, and moves the atoms mostly perpendicular to c."]}, "run_times": {"this_property": ["r²SCAN single point (8 atoms, 864 k-points): 11 s on 4 vCPUs (AMD EPYC).", "r²SCAN single point, 33 runs: from 14 s (8 atoms, 864 k-points) to 4.7 min (32 atoms, 216 k-points) on 16 vCPUs, summing to 39 min.", "phonopy, phonon spectrum and thermal properties from given force constants (8 atoms): 1 s on 4 vCPUs (AMD EPYC).", "phonopy, phonon density of states from given force constants (8 atoms): 2 s on 4 vCPUs (AMD EPYC).", "phonopy, phonon dispersion from given force constants (8 atoms): 1 s on 4 vCPUs (AMD EPYC).", "Together these used 10 vCPU-hours."]}}